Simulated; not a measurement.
{"formula": "Sr2GeSe4", "space_group": "Ama2", "property": "Seebeck coefficient against doping and temperature", "of": {"carriers": "electrons"}, "method": {"name": "Boltzmann equation at a constant relaxation time, on r²SCAN's bands with spin–orbit coupling and without rVV10", "program": "The DFT code and BoltzTraP2 26.3.1", "known_error": "In our only tests with gaps over 1 eV in r²SCAN, on three oxides and TiCoSb, whose gaps reach 2.2 eV, it fell short of all 14 measured coefficients, typically by a third. Our checks add no k-points between the lines that a note describes, so a value can occasionally be off by several times what they show, above all where many bands cross near an edge, as in a supercell."}, "notes": ["Each mass is that of one parabolic band with as many electrons and the same conductivity or Seebeck coefficient.", "The values without an axis are for grains of all orientations side by side.", "While one sign of carrier conducts, the coefficient depends on how the relaxation time changes with energy, and not on its length. The second set of values has scattering in proportion to the density of states, which in doped crystals missed measurements by more, nearly always falling short, and sometimes had the wrong sign.", "The highest power factor is sought among the dopings of 10¹⁷ to 10²¹ per cm³ that give the coefficient the carriers' own sign, and leave the Fermi level within 0.5 eV of the gap.", "Doping only moves the Fermi level in the static crystal's bands, which is crude at 10²¹ per cm³. Phonon drag and polarons are left out, and whether the crystal can be so doped or so heated isn't calculated.", "The remaining notes are on the crystal's structure and ground state.", "The gap in r²SCAN+rVV10 is typically 20 to 30% too narrow, by our tests."], "caution": "Some of these results are doubtful; see the notes after them.", "structure": {"cell": {"a": 10.277, "b": 10.537, "c": 7.426}, "sites": [["Sr", "4a", 0, 0, 0], ["Sr", "4b", 0.25, 0.1921, 0.4456], ["Ge", "4b", 0.25, 0.2749, 0.9635], ["Se", "4b", 0.25, 0.0763, 0.8119], ["Se", "4b", 0.25, 0.4312, 0.7342], ["Se", "8c", 0.0605, 0.2828, 0.1435]], "relaxed_in": "r²SCAN+rVV10", "starting_structure": "a measured one from the Crystallography Open Database"}, "values": {"net_doping_per_cm3": [1e+18, 1e+19, 1e+20, 1e+21], "seebeck_coefficient_microvolt_per_K": {"300 K": [-395, -205, -66, null], "600 K": [-487, -292, -121, -25], "900 K": [-543, -347, -165, -41]}, "seebeck_coefficient_with_scattering_by_density_of_states_microvolt_per_K": {"300 K": [-346, -160, -33, null], "600 K": [-431, -237, -69, 47], "900 K": [-482, -285, -103, 40]}, "seebeck_coefficient_by_axis_microvolt_per_K": {"a": {"300 K": [-396, -206, -67, null], "600 K": [-489, -294, -124, -31], "900 K": [-548, -351, -170, -47]}, "b": {"300 K": [-394, -204, -64, null], "600 K": [-484, -289, -117, -22], "900 K": [-539, -342, -160, -39]}, "c": {"300 K": [-395, -205, -65, null], "600 K": [-487, -291, -120, -21], "900 K": [-542, -346, -163, -36]}}, "conductivity_over_relaxation_time_1e18_per_ohm_m_s": {"300 K": [0.058, 0.57, 5.0, null], "600 K": [0.053, 0.52, 4.7, 21], "900 K": [0.046, 0.46, 4.1, 19]}, "conductivity_over_relaxation_time_by_axis_1e18_per_ohm_m_s": {"a": {"300 K": [0.06, 0.59, 5.3, null], "600 K": [0.055, 0.54, 4.9, 25], "900 K": [0.049, 0.48, 4.4, 22]}, "b": {"300 K": [0.046, 0.45, 3.8, null], "600 K": [0.041, 0.4, 3.5, 14], "900 K": [0.035, 0.35, 3.1, 13]}, "c": {"300 K": [0.069, 0.68, 6.0, null], "600 K": [0.063, 0.62, 5.5, 24], "900 K": [0.055, 0.54, 4.8, 21]}}, "fermi_level_above_the_conduction_band_bottom_eV": {"300 K": [-0.05, 0.02, 0.15, null], "600 K": [-0.17, -0.04, 0.13, 0.47], "900 K": [-0.3, -0.12, 0.1, 0.43]}, "conductivity_mass_in_electron_masses": {"300 K": [0.48, 0.49, 0.56, null], "600 K": [0.53, 0.54, 0.6, 1.3], "900 K": [0.61, 0.62, 0.69, 1.5]}, "seebeck_mass_in_electron_masses": {"300 K": [0.46, 0.47, 0.48, null], "600 K": [0.48, 0.48, 0.49, 0.42], "900 K": [0.49, 0.49, 0.5, 0.46]}, "highest_power_factor_over_relaxation_time_1e10_W_per_m_K2_s": {"300 K": 2.7, "600 K": 7.0, "900 K": 11}, "doping_at_that_power_factor_per_cm3": {"300 K": 3e+19, "600 K": 7e+19, "900 K": 1e+20}, "seebeck_coefficient_at_that_power_factor_microvolt_per_K": {"300 K": -134, "600 K": -145, "900 K": -157}, "gap_of_these_bands_eV": 2.07}, "ground_state": {"method": "r²SCAN+rVV10", "program": "dft", "energy_above_hull_meV_per_atom": 0, "magnetic_order": "none"}, "notes_on_the_results": {"notes": ["The bands have a gap of 2.07 eV, against a gap of 2.14 eV without spin–orbit coupling.", "Within 0.3 eV of their bottom, the conduction bands have minima at the zone-boundary point k = (0, 1, 0) (one valley). Here k is in the reciprocal axes of the conventional cell. Valleys with a barrier of under 15 meV between them count as one. Where two bands cross, the interpolation can make the crossing look like a valley.", "The sums count the calculated bands' states within 1.2 eV of the band edges, with BoltzTraP2's limit on the Fermi function's argument (fd._FD_XMAX) set to 60. For the second set, our script finds the mean squared velocity at each energy in bins of 0.005 meV, on up to eight randomly shifted k-meshes.", "BoltzTraP2 interpolated the bands from 295 k-points that symmetry leaves distinct, and misses further points near the edges by about 2 meV. The crystal's lattice planes lie up to 10.3 Å apart, so each k-point near a band edge was put on a line of 12 across the zone, at right angles to those planes. As a check, the sums were repeated with lines of half as many, and with a Fourier series that is smoother from one line to the next, each time with other random shifts. That changes the given tables of Seebeck coefficients and conductivities by 2% or less, with a coefficient's size taken as at least 86 μV/K and at most 500.", "A null Seebeck coefficient at one doping is where the Fermi level would lie over 0.5 eV beyond the gap, which wasn't calculated."]}, "run_times": {"this_property": ["r²SCAN single point, 2 runs (14 atoms): 21 s (32 k-points) and 46 s (96 k-points) on 4 vCPUs (Intel Xeon Platinum 8488C).", "r²SCAN single point with band energies (14 atoms, 32 k-points, bands at 54 k-points): 19 s on 16 vCPUs (AMD EPYC).", "r²SCAN single point with band energies (14 atoms, 32 k-points, bands at 8 k-points): 19 s on 4 vCPUs (AMD EPYC).", "r²SCAN+SOC single point with band energies, 3 runs (14 atoms, 32 k-points): from 45 s (bands at 24 k-points) to 1.7 min (bands at 90 k-points) on 16 vCPUs (AMD EPYC), summing to 3.3 min.", "r²SCAN+SOC single point with band energies (14 atoms, 32 k-points, bands at 184 k-points): 5.3 min on 16 vCPUs (Intel Xeon).", "BoltzTraP2, band interpolation and Boltzmann transport, 3 runs (14 atoms, 22 bands): from 17 s to 17 s (both of those: 295 irreducible k-points) on 4 vCPUs (AMD EPYC), summing to 51 s.", "BoltzTraP2, band interpolation and search for valleys (14 atoms, 22 bands, 117 irreducible k-points): 3 s on 4 vCPUs (AMD EPYC).", "Together these used 2.5 vCPU-hours."]}}